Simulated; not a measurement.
{"formula": "Ca2Rh4AgSb3", "space_group": "P-4m2", "property": "plasma frequency and Fermi velocity", "method": {"name": "r²SCAN", "program": "The DFT code and BoltzTraP2 26.3.1", "known_error": "In our tests on 28 metals, its plasma frequencies missed the measured ones by 13% in the median and were mostly too high, most of all in the magnets Fe and FeSn, at 1.7 and 2.6 times the measured."}, "notes": ["BoltzTraP2 interpolated the bands from 252 irreducible k-points. The sums over the Fermi surface are at 300 K, without spin–orbit coupling. The plasma frequency is Drude's, unscreened. All electrons are taken to have one mean free path λ, which isn't calculated. Correlations that make electrons heavier are left out."], "structure": {"cell": {"a": 4.308, "c": 11.105}, "sites": [["Ca", "2g", 0, 0.5, 0.2601], ["Rh", "1a", 0, 0, 0], ["Rh", "1b", 0.5, 0.5, 0], ["Rh", "2g", 0, 0.5, 0.6404], ["Ag", "1c", 0.5, 0.5, 0.5], ["Sb", "1d", 0, 0, 0.5], ["Sb", "2g", 0, 0.5, 0.8672]], "relaxed_in": "r²SCAN", "starting_structure": "a calculated one from the Alexandria database"}, "values": {"plasma_frequency_eV": 3.58, "rms_fermi_velocity_1e5_m_per_s": 4.19, "resistivity_times_mean_free_path_1e-16_ohm_m2": 17.6, "lowest_plasma_frequency_eV": 3.4, "highest_plasma_frequency_eV": 3.67, "resistivity_times_mean_free_path_along_best_axis_1e-16_ohm_m2": 16.2, "resistivity_times_mean_free_path_along_worst_axis_1e-16_ohm_m2": 21.5}, "ground_state": {"method": "r²SCAN", "program": "dft", "energy_above_hull_meV_per_atom": 62, "magnetic_order": "none"}, "notes_on_the_results": {"notes": ["The plasma frequency is 3.67 eV in the ab plane and 3.40 along c, with a root mean square of 3.58. On their own k-mesh, these sums have 0.58 states per eV and atom at the Fermi level.", "The resistivity times λ is 16.2 × 10⁻¹⁶ Ω m² in the ab plane and 21.5 along c, with a harmonic mean of 17.6."]}, "run_times": {"this_property": ["r²SCAN single point with band energies (10 atoms, 256 k-points, bands at 50 k-points): 30 s on 4 vCPUs (AMD EPYC).", "r²SCAN single point with band energies, 4 runs (10 atoms, 256 k-points): from 14 s (bands at 105 k-points) to 33 s (bands at 252 k-points) on 16 vCPUs, summing to 1.7 min.", "BoltzTraP2, band interpolation and Boltzmann transport, 3 runs (10 atoms, 8 bands): from 3 s (105 irreducible k-points) to 4 s (252 irreducible k-points) on 4 vCPUs (AMD EPYC), summing to 11 s.", "Together these used 30 vCPU-minutes."]}}